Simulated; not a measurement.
{"material": "amorphous Zr₀.₈Mg₀.₂O₁.₈ on 4H-SiC", "family": "amorphous insulators on GaN and silicon carbide", "design": {"channel": "4H-SiC", "host": "Zr", "guest": "Mg", "share": 0.2, "nitrogen": 0}, "what": "one cell of amorphous Zr₀.₈Mg₀.₂O₁.₈", "formula": "Mg7Zr28O63", "method": "Quenched from the melt with the learned potential PET-MAD, which also gave the vibrations, and relaxed with its cell in r²SCAN (our DFT code). The gap with vibrations is from one snapshot, so its difference from the gap at rest is noisy. A gap is at Γ. It passes over one filled level for every 20 anions, and up to as many empty ones that are spread over fewer than ten atoms. The optical permittivity is from r²SCAN in VASP.", "check_against_measurements": {"summary": "Barriers for holes were compared with 18 photoemission values from three groups, mostly of simple oxides on GaN. A change of insulator within one group's values was 0.63 eV off, against 1.03 eV for predicting no change, but among the metal oxides alone it was hardly better than predicting no change. Barriers for electrons failed the same check (1.6 eV off, no better than no change), and oxynitrides, the interface's own dipole and the other properties are unchecked.", "properties": {"barrier for holes": {"bar": "missed, with an error in a change of 0.63 eV, where 0.5 was allowed and predicting no change gives 1.03", "least_change_taken_as_resolved": "0.65 eV"}}, "failed": {"barrier for electrons": "an error in a change of 1.63 eV, against a bar of 0.50 and 1.60 for predicting no change"}}, "known_limit": "Against 12 measured cases on GaN and SiC, ten of this method's conduction edges were within about 0.8 eV, as often high as low. MgO's was about 3 eV too low, and that of an oxide of Al and Ti 1.5 eV too high. So a change in the barrier for electrons between insulators was no better than predicting none.", "caveats": ["By our own rule, a cell is partly crystallised if its cations' strongest Bragg peak is over half a perfect crystal's. Glassy ones have 0.15 to 0.4 of it, and some lie between.", "The hybrid's gaps of these glasses can miss those of real films by about 2 eV either way. Silica's is 9.9 eV against a measured 8.9 (Afanas'ev and Stesmans, 2000), and MgO's barriers on GaN are 2.3 eV for holes and 0.1 for electrons, against a measured 1.2 and 2.8 (Supardan and colleagues, 2019)."], "quench_ps": 13.8, "partly_crystallised": false, "density_g_cm3": 4.873, "optical_permittivity_zz": 4.14, "gap_ev": {"r2scan": 4.427, "hse06": 5.521, "dielectric_dependent_pbe0": 6.207, "dielectric_dependent_pbe0_with_vibrations": 5.825}, "cations": {"Mg": {"anions_around": 5.0, "median_bond_angstrom": 2.026}, "Zr": {"anions_around": 6.5, "median_bond_angstrom": 2.118}}, "largest_force_left_ev_angstrom": 0.042, "structure_from_learned_potential": {"lattice_angstrom": [[10.825, 0.0, 0.0], [0.0, 10.825, 0.0], [0.0, 0.0, 10.825]], "sites_fractional": [["O", 0.7174, 0.6431, 0.2099], ["Zr", 0.4113, 0.8721, 0.7629], ["Zr", 0.5673, 0.0063, 0.4693], ["Zr", 0.413, 0.0469, 0.989], ["O", 0.9153, 0.7821, 0.2674], ["O", 0.9005, 0.387, 0.2689], ["O", 0.6894, 0.5686, 0.7734], ["Zr", 0.1269, 0.8931, 0.544], ["Mg", 0.2582, 0.2042, 0.5169], ["Zr", 0.1284, 0.1457, 0.089], ["O", 0.8234, 0.1318, 0.2543], ["O", 0.5857, 0.66, 0.4121], ["Zr", 0.2735, 0.6107, 0.7225], ["Zr", 0.7458, 0.285, 0.3304], ["O", 0.4156, 0.3964, 0.1704], ["O", 0.3869, 0.6224, 0.5561], ["O", 0.9319, 0.5673, 0.044], ["O", 0.1468, 0.4492, 0.3445], ["Zr", 0.5866, 0.6314, 0.613], ["O", 0.5031, 0.0317, 0.8125], ["Zr", 0.2223, 0.3012, 0.8157], ["Mg", 0.5939, 0.6578, 0.8998], ["O", 0.7235, 0.3059, 0.1241], ["O", 0.4734, 0.6892, 0.762], ["O", 0.2782, 0.1958, 0.2339], ["Zr", 0.4088, 0.748, 0.3949], ["O", 0.2413, 0.817, 0.6706], ["O", 0.7559, 0.089, 0.9168], ["O", 0.3687, 0.4448, 0.7444], ["Zr", 0.9091, 0.9735, 0.2936], ["O", 0.359, 0.5738, 0.3171], ["O", 0.8562, 0.2774, 0.4802], ["Zr", 0.7622, 0.4046, 0.7251], ["O", 0.235, 0.8323, 0.3923], ["O", 0.931, 0.0257, 0.4796], ["O", 0.6186, 0.4461, 0.5888], ["Zr", 0.5361, 0.555, 0.2215], ["O", 0.0971, 0.2873, 0.5325], ["O", 0.3954, 0.1134, 0.4257], ["O", 0.532, 0.2013, 0.0165], ["O", 0.48, 0.8641, 0.5686], ["Zr", 0.9887, 0.4144, 0.4392], ["O", 0.1589, 0.4871, 0.8355], ["O", 0.4576, 0.9179, 0.3337], ["O", 0.065, 0.2238, 0.7757], ["Mg", 0.3242, 0.7706, 0.0606], ["O", 0.3732, 0.3496, 0.4702], ["O", 0.9755, 0.7912, 0.519], ["Mg", 0.2734, 0.5077, 0.4642], ["O", 0.4585, 0.8414, 0.9528], ["O", 0.2171, 0.6176, 0.099], ["Zr", 0.6618, 0.1083, 0.7513], ["O", 0.6013, 0.1556, 0.3182], ["O", 0.9185, 0.4549, 0.644], ["O", 0.0233, 0.7057, 0.782], ["O", 0.3225, 0.2169, 0.6859], ["O", 0.1408, 0.5748, 0.583], ["O", 0.8312, 0.2056, 0.716], ["Zr", 0.96, 0.6368, 0.6255], ["O", 0.8074, 0.9364, 0.1283], ["O", 0.9513, 0.2068, 0.047], ["O", 0.0288, 0.9787, 0.6995], ["O", 0.7952, 0.3856, 0.9145], ["O", 0.7587, 0.7134, 0.5836], ["Zr", 0.7771, 0.7063, 0.3773], ["Zr", 0.9782, 0.1631, 0.6014], ["Zr", 0.9068, 0.3813, 0.0814], ["Zr", 0.1121, 0.8873, 0.8497], ["O", 0.5559, 0.9991, 0.1101], ["Mg", 0.9317, 0.1392, 0.8785], ["Zr", 0.8567, 0.7494, 0.0861], ["O", 0.5986, 0.3012, 0.7909], ["Zr", 0.4733, 0.3261, 0.6353], ["O", 0.5958, 0.4004, 0.3274], ["Zr", 0.2392, 0.4582, 0.1873], ["O", 0.2796, 0.9708, 0.854], ["Mg", 0.5825, 0.828, 0.0951], ["O", 0.6932, 0.9783, 0.6318], ["O", 0.0637, 0.03, 0.9561], ["Zr", 0.092, 0.6144, 0.9567], ["O", 0.4622, 0.7272, 0.1861], ["O", 0.8979, 0.5745, 0.4375], ["O", 0.0232, 0.7905, 0.9995], ["O", 0.5592, 0.5286, 0.027], ["O", 0.081, 0.0319, 0.2371], ["O", 0.2912, 0.9679, 0.1168], ["Zr", 0.6126, 0.359, 0.9771], ["O", 0.709, 0.7598, 0.9851], ["O", 0.7313, 0.8987, 0.397], ["O", 0.1087, 0.3722, 0.083], ["Zr", 0.7082, 0.0971, 0.0972], ["Zr", 0.4475, 0.2651, 0.3131], ["Mg", 0.8284, 0.8939, 0.5634], ["O", 0.1741, 0.0538, 0.4781], ["O", 0.2432, 0.7237, 0.8852], ["O", 0.5718, 0.1721, 0.5816], ["O", 0.2729, 0.1993, 0.9656], ["Zr", 0.2804, 0.0083, 0.3101]]}, "structure_after_r2scan": {"lattice_angstrom": [[10.494, 0.237, 0.013], [0.237, 11.221, -0.048], [0.013, -0.048, 10.806]], "sites_fractional": [["O", 0.7266, 0.639, 0.2172], ["Zr", 0.4067, 0.8766, 0.7654], ["Zr", 0.5633, 0.0045, 0.4826], ["Zr", 0.4054, 0.049, 0.9874], ["O", 0.9169, 0.782, 0.2685], ["O", 0.9081, 0.3819, 0.2623], ["O", 0.6924, 0.5519, 0.7703], ["Zr", 0.1188, 0.8894, 0.5432], ["Mg", 0.2678, 0.2021, 0.5421], ["Zr", 0.1222, 0.1015, 0.093], ["O", 0.8317, 0.1275, 0.2431], ["O", 0.5905, 0.6621, 0.4163], ["Zr", 0.2751, 0.6219, 0.7152], ["Zr", 0.7499, 0.2855, 0.3189], ["O", 0.4052, 0.3933, 0.1647], ["O", 0.3843, 0.6456, 0.543], ["O", 0.9208, 0.5705, 0.0326], ["O", 0.154, 0.448, 0.3415], ["Zr", 0.5805, 0.6113, 0.614], ["O", 0.4913, 0.038, 0.8133], ["Zr", 0.1948, 0.2995, 0.8445], ["Mg", 0.6015, 0.6463, 0.8976], ["O", 0.7332, 0.3021, 0.1176], ["O", 0.4856, 0.7058, 0.7593], ["O", 0.2774, 0.1791, 0.2323], ["Zr", 0.4108, 0.7512, 0.3854], ["O", 0.2315, 0.8148, 0.6739], ["O", 0.7528, 0.1025, 0.9266], ["O", 0.423, 0.4936, 0.7055], ["Zr", 0.8947, 0.9639, 0.299], ["O", 0.3647, 0.5789, 0.3108], ["O", 0.8615, 0.2715, 0.4725], ["Zr", 0.7725, 0.392, 0.7194], ["O", 0.2323, 0.8401, 0.392], ["O", 0.9345, 0.0142, 0.4808], ["O", 0.6383, 0.4319, 0.5775], ["Zr", 0.5491, 0.5576, 0.2189], ["O", 0.1013, 0.2811, 0.5257], ["O", 0.3951, 0.1177, 0.4298], ["O", 0.526, 0.2033, 0.0184], ["O", 0.4635, 0.8913, 0.5767], ["Zr", 0.9941, 0.4079, 0.4362], ["O", 0.1904, 0.4876, 0.8255], ["O", 0.4593, 0.9194, 0.3368], ["O", 0.0641, 0.2095, 0.7661], ["Mg", 0.3199, 0.7806, 0.0595], ["O", 0.3761, 0.3482, 0.4698], ["O", 0.971, 0.7806, 0.5181], ["Mg", 0.2833, 0.512, 0.4606], ["O", 0.4533, 0.8556, 0.9554], ["O", 0.2153, 0.6399, 0.1035], ["Zr", 0.6566, 0.1099, 0.7566], ["O", 0.6005, 0.1663, 0.2987], ["O", 0.9288, 0.4491, 0.6391], ["O", 0.0276, 0.6898, 0.7803], ["O", 0.3206, 0.2614, 0.7112], ["O", 0.1462, 0.5729, 0.5787], ["O", 0.8293, 0.1976, 0.7094], ["Zr", 0.9552, 0.6285, 0.6242], ["O", 0.778, 0.9267, 0.139], ["O", 0.9975, 0.2334, 0.0286], ["O", 0.0018, 0.9545, 0.7021], ["O", 0.8045, 0.3751, 0.9096], ["O", 0.7581, 0.7027, 0.5911], ["Zr", 0.7846, 0.7078, 0.388], ["Zr", 0.9833, 0.1573, 0.5882], ["Zr", 0.9139, 0.3907, 0.0722], ["Zr", 0.0981, 0.8739, 0.8488], ["O", 0.5372, 0.0053, 0.1169], ["Mg", 0.9288, 0.1447, 0.8789], ["Zr", 0.853, 0.7421, 0.0893], ["O", 0.5997, 0.3016, 0.7914], ["Zr", 0.4817, 0.3355, 0.634], ["O", 0.5974, 0.4032, 0.3175], ["Zr", 0.2397, 0.4831, 0.1841], ["O", 0.2605, 0.9671, 0.8556], ["Mg", 0.5818, 0.8399, 0.0956], ["O", 0.6897, 0.9758, 0.6455], ["O", 0.0331, 0.0126, 0.9626], ["Zr", 0.0988, 0.6065, 0.9553], ["O", 0.468, 0.7307, 0.1856], ["O", 0.9043, 0.5694, 0.435], ["O", 0.0165, 0.781, 0.9975], ["O", 0.5667, 0.5215, 0.0286], ["O", 0.0769, 0.0205, 0.2567], ["O", 0.2771, 0.9655, 0.1176], ["Zr", 0.6134, 0.351, 0.9773], ["O", 0.703, 0.7538, 0.9853], ["O", 0.7322, 0.8978, 0.4104], ["O", 0.1171, 0.4295, 0.0469], ["Zr", 0.6926, 0.0971, 0.1064], ["Zr", 0.4353, 0.2647, 0.3041], ["Mg", 0.836, 0.8934, 0.5855], ["O", 0.1741, 0.0552, 0.5148], ["O", 0.2453, 0.722, 0.8854], ["O", 0.5701, 0.1699, 0.5865], ["O", 0.2574, 0.1842, 0.9761], ["Zr", 0.2821, 0.0119, 0.3204]]}, "run_times": ["r²SCAN and HSE06 on the channel's crystal in our DFT code (8 atoms): 8 s on 16 vCPUs (Intel Xeon).", "melt, quench and vibrations of the glass with PET-MAD, 6 runs (98 atoms): 1,348 to 2,539 s each on 4 vCPUs (AMD EPYC).", "r²SCAN relaxation of the glass in our DFT code, 6 runs (98 atoms): 128 to 372 s each on 16 vCPUs (AMD EPYC, Intel Xeon).", "levels of the glass in our DFT code, once with HSE06 and twice with dielectric-dependent PBE0, 6 runs (98 atoms): 221 to 658 s each on 16 vCPUs (AMD EPYC, Intel Xeon).", "melt and quench of the insulator on the channel with PET-MAD, 10 runs (278 atoms): 1,064 to 1,774 s each on 16 vCPUs (AMD EPYC).", "r²SCAN relaxation of the stack in our DFT code, 10 runs (374 atoms): 166 to 396 s each on 16 vCPUs (AMD EPYC, Intel Xeon)."]}